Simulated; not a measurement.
{"formula": "MgHgCd2S4", "space_group": "I-42m", "property": "Seebeck coefficient against doping and temperature", "of": {"carriers": "electrons"}, "method": {"name": "Boltzmann equation at a constant relaxation time, on r²SCAN's bands with spin–orbit coupling and without rVV10", "program": "The DFT code and BoltzTraP2 26.3.1"}, "notes": ["BoltzTraP2 interpolated the bands from 142 k-points that symmetry leaves distinct, and misses further points near the edges by about 2 meV.", "Each mass is that of one parabolic band with as many electrons and the same conductivity or Seebeck coefficient.", "The values without an axis are for grains of all orientations side by side.", "While one sign of carrier conducts, the coefficient depends on how the relaxation time changes with energy, and not on its length. The second set of values has scattering in proportion to the density of states, which in doped crystals missed measurements by more, nearly always falling short, and sometimes had the wrong sign.", "The highest power factor is sought among the dopings of 10¹⁷ to 10²¹ per cm³ that give the coefficient the carriers' own sign, and leave the Fermi level within 0.5 eV of the gap.", "Doping only moves the Fermi level in the static crystal's bands, which is crude at 10²¹ per cm³. Phonon drag and polarons are left out, and whether the crystal can be so doped or so heated isn't calculated.", "The remaining notes are on the crystal's structure and ground state.", "The gap in r²SCAN+rVV10 is typically 20 to 30% too narrow, by our tests."], "caution": "Some of these results are doubtful; see the notes after them.", "structure": {"cell": {"a": 5.8, "c": 11.644}, "sites": [["Mg", "2a", 0, 0, 0], ["Hg", "2b", 0, 0, 0.5], ["Cd", "4d", 0, 0.5, 0.25], ["S", "8i", 0.2409, 0.2409, 0.1227]], "relaxed_in": "r²SCAN+rVV10", "starting_structure": "a calculated one from the Alexandria database"}, "values": {"net_doping_per_cm3": [1e+18, 1e+19, 1e+20, 1e+21], "seebeck_coefficient_microvolt_per_K": {"300 K": [-281, -112, -31, null], "600 K": [-373, -187, -61, null], "900 K": [-429, -238, -89, null]}, "seebeck_coefficient_with_scattering_by_density_of_states_microvolt_per_K": {"300 K": [-230, -74, -10, null], "600 K": [-317, -135, -24, null], "900 K": [-369, -180, -40, null]}, "seebeck_coefficient_by_axis_microvolt_per_K": {"a": {"300 K": [-281, -113, -31, null], "600 K": [-373, -187, -61, null], "900 K": [-430, -238, -90, null]}, "c": {"300 K": [-281, -112, -30, null], "600 K": [-372, -186, -60, null], "900 K": [-428, -237, -88, null]}}, "conductivity_over_relaxation_time_1e18_per_ohm_m_s": {"300 K": [0.14, 1.3, 10, null], "600 K": [0.13, 1.3, 10, null], "900 K": [0.12, 1.2, 9.7, null]}, "conductivity_over_relaxation_time_by_axis_1e18_per_ohm_m_s": {"a": {"300 K": [0.14, 1.4, 10, null], "600 K": [0.13, 1.3, 10, null], "900 K": [0.12, 1.2, 9.9, null]}, "c": {"300 K": [0.14, 1.3, 9.8, null], "600 K": [0.13, 1.2, 9.6, null], "900 K": [0.12, 1.1, 9.3, null]}}, "undoped_seebeck_coefficient_microvolt_per_K": {"900 K": -597}, "undoped_seebeck_coefficient_with_scattering_by_density_of_states_microvolt_per_K": {"900 K": -894}, "undoped_seebeck_coefficient_by_axis_microvolt_per_K": {"a": {"900 K": -605}, "c": {"900 K": -580}}, "undoped_conductivity_over_relaxation_time_1e18_per_ohm_m_s": {"900 K": 0.00029}, "undoped_conductivity_over_relaxation_time_by_axis_1e18_per_ohm_m_s": {"a": {"900 K": 0.0003}, "c": {"900 K": 0.00028}}, "undoped_carriers_of_each_sign_per_cm3": {"900 K": 2000000000000000.0}, "fermi_level_above_the_conduction_band_bottom_eV": {"300 K": [-0.01, 0.08, 0.34, null], "600 K": [-0.09, 0.05, 0.33, null], "900 K": [-0.19, 0.0, 0.32, null]}, "conductivity_mass_in_electron_masses": {"300 K": [0.2, 0.21, 0.28, null], "600 K": [0.22, 0.22, 0.28, null], "900 K": [0.23, 0.24, 0.29, null]}, "seebeck_mass_in_electron_masses": {"300 K": [0.19, 0.19, 0.22, null], "600 K": [0.19, 0.2, 0.22, null], "900 K": [0.2, 0.2, 0.23, null]}, "highest_power_factor_over_relaxation_time_1e10_W_per_m_K2_s": {"300 K": 1.7, "600 K": 4.7, "900 K": 8.4}, "doping_at_that_power_factor_per_cm3": {"300 K": 7e+18, "600 K": 2e+19, "900 K": 4e+19}, "seebeck_coefficient_at_that_power_factor_microvolt_per_K": {"300 K": -136, "600 K": -134, "900 K": -137}, "gap_of_these_bands_eV": 1.64}, "ground_state": {"method": "r²SCAN+rVV10", "program": "dft", "energy_above_hull_meV_per_atom": 29, "magnetic_order": "none"}, "notes_on_the_results": {"notes": ["The bands have a gap of 1.64 eV, against a gap of 1.65 eV without spin–orbit coupling.", "Within 0.3 eV of their bottom, the conduction bands have minima at Γ (one valley).", "The undoped values hang on the gap, and the coefficient above all on the assumption that electrons and holes have the same relaxation time. At 900 K they hold only for a perfect crystal, since a real one's defects can outnumber so few carriers. At 900 K the coefficient can be tens of μV/K off, since the sums count no state over 18 kT from the Fermi level. At 300 and 600 K the gap is too wide for the sums to give them.", "A null Seebeck coefficient at one doping is where the Fermi level would lie over 0.5 eV beyond the gap, which wasn't calculated."], "on_the_method": {"known_error": "In our only tests with gaps over 1 eV in r²SCAN, on three oxides and TiCoSb, whose gaps reach 2.2 eV, it fell short of all 14 measured coefficients, typically by a third."}}, "run_times": {"this_property": ["r²SCAN single point, 2 runs (8 atoms): 6 s (75 k-points) and 14 s (200 k-points) on 4 vCPUs (Intel Xeon 6975P-C).", "r²SCAN single point with band energies, 2 runs (8 atoms, 75 k-points): 8 s (bands at 3 k-points) and 12 s (bands at 49 k-points) on 4 vCPUs.", "r²SCAN+SOC single point with band energies, 3 runs (8 atoms, 75 k-points): from 13 s (bands at 27 k-points) to 27 s (bands at 87 k-points) on 16 vCPUs (AMD EPYC), summing to 60 s.", "r²SCAN+SOC single point with band energies (8 atoms, 75 k-points, bands at 7 k-points): 20 s on 4 vCPUs (AMD EPYC).", "BoltzTraP2, band interpolation and Boltzmann transport (8 atoms, 14 bands, 142 irreducible k-points): 9 s on 4 vCPUs (AMD EPYC).", "BoltzTraP2, band interpolation and search for valleys (8 atoms, 14 bands, 142 irreducible k-points): 9 s on 4 vCPUs (AMD EPYC).", "Together these used 21 vCPU-minutes."]}}